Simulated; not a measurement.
{"formula": "Sr2LaF8", "space_group": "Immm", "property": "electric field gradients and quadrupole couplings", "method": {"name": "r²SCAN", "program": "dft", "known_error": "In our tests on 74 crystals, none a known magnet or with a U, 83 quadrupole couplings lay typically 10% from the measured ones, but small ones can be far off, and in four salts with nearly degenerate d orbitals Fe's Mössbauer splittings were mostly 1.6 to 3 times too large."}, "notes": ["The gradients are for atoms at rest. Vzz is the tensor's principal value of largest size. A coupling is the size of eQVzz/h, for the isotope's tabulated quadrupole moment Q (Stone, IAEA, INDC(NDS)-0833, 2021). A site's number counts its element's sites in the structure's order.", "The gradients are those of the magnetic state, whose order, uneven filling of the orbitals or slight distortion can give a site a gradient or an asymmetry that the structure's symmetry forbids. Where it makes a site's atoms differ, the largest is given. An NQR line leaves out the hyperfine field of that order, which would split it.", "The remaining notes are on the crystal's structure and ground state.", "Where the moments lie on non-metals, the gap in r²SCAN can be far narrower than a hybrid functional's.", "r²SCAN can choose the wrong magnetic order, or give one to a crystal that really has none."], "caution": "Some of these results are doubtful; see the notes after them.", "values": {"sites": {"Sr": {"Vzz_1e21_V_per_m2": -0.36, "asymmetry": 0.59, "isotope": "87Sr", "quadrupole_coupling_size_MHz": 2.66, "highest_NQR_line_MHz": 0.431}, "La": {"Vzz_1e21_V_per_m2": 17.0, "asymmetry": 0.29, "Vzz_axis": "along b", "isotope": "139La", "quadrupole_coupling_size_MHz": 84.9, "highest_NQR_line_MHz": 18.0}, "F1": {"Vzz_1e21_V_per_m2": 21.7, "asymmetry": 0.06}, "F2": {"Vzz_1e21_V_per_m2": -1.1, "asymmetry": 0.65}, "F3": {"Vzz_1e21_V_per_m2": 1.9, "asymmetry": 0.86}}}, "structure": {"cell": {"a": 4.076, "b": 6.133, "c": 12.227}, "sites": [["Sr", "4i", 0, 0, 0.3119], ["La", "2a", 0, 0, 0], ["F", "4h", 0, 0.164, 0.5], ["F", "4j", 0.5, 0, 0.1148], ["F", "8l", 0, 0.2655, 0.1575]], "relaxed_in": "r²SCAN", "starting_structure": "a calculated one from the Alexandria database"}, "ground_state": {"method": "r²SCAN", "program": "dft", "energy_above_hull_meV_per_atom": 57, "magnetic_order": "ferromagnetic", "kind_of_order_is_decided_in_this_method": false}, "notes_on_the_results": {"notes": ["Where the asymmetry is near 1, Vzz's sign and axis say little.", "The remaining notes are on the crystal's structure and ground state.", "The magnetic order is undecided, since the lowest states are too close to rank with confidence."]}, "run_times": {"this_property": ["r²SCAN single point with electric field gradients (11 atoms, 240 k-points, spin-polarised): 36 s on 4 vCPUs (AMD EPYC)."]}}